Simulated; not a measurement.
{"formula": "Tl2SeCl6", "space_group": "Fm-3m", "property": "Bader charges", "method": {"name": "r²SCAN+rVV10, with Bader's analysis of the density", "program": "our DFT code", "known_error": "In our tests on over 100 crystals, our DFT code's and VASP's mean charges of an element differed by 0.01 e in the median, and by about 0.3 e at most, in perchlorates, where our DFT code's match a calculation with all the electrons."}, "notes": ["A Bader charge is not an oxidation state: in a salt it's usually smaller, and in an alloy it also counts how the atoms share the space.", "Our own script averages the atoms' charges, and gives any maximum of the density on a bond between two like atoms of a non-metal or metalloid to those atoms.", "The values leave out spin–orbit coupling.", "The remaining notes are on the crystal's structure and ground state.", "Without spin–orbit coupling, the gap in r²SCAN+rVV10 of a halide of Tl or Pb is typically about 10% too narrow."], "values": {"mean_charges_e": {"Tl": 0.8, "Se": 1.27, "Cl": -0.48}, "mean_basin_volumes_Å3": {"Tl": 29.5, "Se": 13.2, "Cl": 26.9}}, "structure": {"cell": {"a": 9.779}, "sites": [["Tl", "8c", 0.25, 0.25, 0.25], ["Se", "4a", 0, 0, 0], ["Cl", "24e", 0.2462, 0, 0]], "relaxed_in": "r²SCAN+rVV10", "starting_structure": "a calculated one, made by putting other elements into a structure from the Materials Project or the Crystallography Open Database and relaxing it with the learned potential PET-OMat"}, "ground_state": {"method": "r²SCAN+rVV10", "program": "our DFT code", "energy_above_hull_meV_per_atom": 0, "magnetic_order": "none"}, "notes_on_the_results": {"notes": ["The remaining notes are on the crystal's structure and ground state.", "The crystal's relaxation began in space group I4/m with 9 atoms in the primitive cell, and ended within 0.03 Å of the higher symmetry of space group Fm-3m."]}, "run_times": {"this_property": ["Our DFT code, r²SCAN+rVV10 single point with Bader charges (9 atoms, 192 k-points): 33 s on 4 vCPUs (Intel Xeon)."]}}